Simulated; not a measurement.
{"formula": "InP3O9", "space_group": "Cc", "property": "elastic stiffness", "method": {"name": "r²SCAN, from the stresses under strains of about 1% with the atoms relaxed, at 0 K", "program": "dft", "known_error": "In our tests of r²SCAN on semiconductors and insulators without moments, the bulk modulus was typically 6% from the measured one (167 crystals), and the shear modulus 4%, mostly too high (57)."}, "notes": ["The constants are the independent ones, in Voigt's notation, with x along a and y in the plane of a and b.", "The first three moduli are a polycrystal's, as Hill's means of Reuss's and Voigt's bounds, and they give the sound speeds and the Debye temperature. The hydrostatic bulk modulus is a single crystal's, in the limit of zero pressure. The minimum conductivity is Cahill's estimate of what vibrations alone would carry in the same solid fully disordered, at high temperature, and isn't the crystal's.", "An elastically stable crystal can still have unstable vibrations.", "The remaining notes are on the crystal's structure and ground state.", "The gap in r²SCAN is typically 20 to 30% too narrow, by our tests."], "structure": {"cell": {"a": 13.616, "b": 6.611, "c": 9.703, "beta": 127.56}, "sites": [["In", "4a", 0, 0.2352, 0], ["P", "4a", 0.1447, 0.1045, 0.8289], ["P", "4a", 0.2438, 0.4291, 0.7293], ["P", "4a", 0.355, 0.0835, 0.671], ["O", "4a", 0.0367, 0.1198, 0.831], ["O", "4a", 0.1359, 0.0478, 0.2086], ["O", "4a", 0.1605, 0.4167, 0.0973], ["O", "4a", 0.1685, 0.3211, 0.785], ["O", "4a", 0.2599, 0.2599, 0.6267], ["O", "4a", 0.27, 0.073, 0.0189], ["O", "4a", 0.3661, 0.4944, 0.8902], ["O", "4a", 0.397, 0.0142, 0.3372], ["O", "4a", 0.4523, 0.1621, 0.6598]], "relaxed_in": "r²SCAN", "starting_structure": "a calculated one from the Materials Project"}, "values": {"bulk_modulus_GPa": 49.8, "shear_modulus_GPa": 35.6, "young_modulus_GPa": 86.3, "poisson_ratio": 0.21, "elastically_stable": true, "elastic_constants_GPa": {"C11": 114, "C12": 37.0, "C13": 19.8, "C22": 107, "C23": 32.5, "C33": 71.0, "C44": 37.0, "C55": 31.9, "C66": 47.5, "C15": -14.5, "C25": -4.9, "C35": -5.3, "C46": 3.1}, "density_g_per_cm3": 3.37, "hydrostatic_bulk_modulus_GPa": 47.2, "bulk_modulus_bounds_GPa": [47.2, 52.3], "shear_modulus_bounds_GPa": [34.4, 36.8], "universal_anisotropy_index": 0.46, "bulk_over_shear_modulus": 1.4, "young_moduli_along_x_y_z_GPa": [95.4, 85.2, 60.2], "linear_compressibilities_along_x_y_z_per_TPa": [6.2, 4.13, 10.9], "longitudinal_sound_speed_km_per_s": 5.37, "transverse_sound_speed_km_per_s": 3.25, "mean_sound_speed_km_per_s": 3.59, "debye_temperature_K": 451, "minimum_lattice_thermal_conductivity_W_per_m_K": 1.2}, "measured": ["Measured: density 3.44 g/cm³ (monoclinic, calculated from lattice parameters).", "Measured: density 3.41 g/cm³ (monoclinic, experimental density)."], "ground_state": {"method": "r²SCAN", "program": "dft", "energy_above_hull_meV_per_atom": 0, "magnetic_order": "none"}, "run_times": {"this_property": ["r²SCAN relaxation in a fixed cell for the elastic constants, 9 runs (26 atoms, 60 k-points): from 17 s (4 steps) to 56 s (7 steps) on 16 vCPUs (AMD EPYC), summing to 5.4 min."]}}